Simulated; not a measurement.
{"title": "H₂O replacing Br on (*Si)₃SiBr, with a second H₂O as the proton's relay, on Si(111), with one Br on each top Si atom", "sort": "exchange of an end group", "process": "chemical etching, by neutral molecules or atoms in a vacuum, with no ions, light or solvent", "equation": "(*Si)₃SiBr + H₂O(g) + H₂O(g) → (*Si)₃Si(OH) + HBr(g) + H₂O(g)", "notation": "A star marks an atom that is bound to the rest of the solid, a dot a dangling bond, and (g) one molecule or atom in the gas.", "surface": "Si(111), with one Br on each top Si atom. It was made from the H-ended face, with Br in place of each H.", "molecules": ["H₂O, water"], "series": [{"series": "A molecule breaks one of a surface atom's bonds (the etchant: H₂O; the surface: Si(111), with one Br on each top Si atom; the site: 1; the bond: to Br; the atom's end groups: Br; the atom's bonds to the solid: 3)", "what_changes": "the proton's relay", "here": "H₂O"}, {"series": "A molecule breaks one of a surface atom's bonds (the etchant: H₂O; the proton's relay: H₂O; the atom's end groups: Br; the atom's bonds to the solid: 3; the kind of bond: an end group's)", "what_changes": "the surface and its site", "here": "Si(111), with one Br on each top Si atom; site 1; (*Si)₃SiBr; bond to Br"}, {"series": "A molecule breaks one of a surface atom's bonds (the etchant: H₂O; the proton's relay: H₂O; the surface: Si(111), with one X on each top Si atom; the site: 1; the bond: to X; the atom's end groups: X; the atom's bonds to the solid: 3)", "what_changes": "the halogen X", "here": "Br"}], "method": {"slab": "The slab was cut from the bulk crystal, with 3 bilayers and an H-capped back. The lowest bilayer and its H are held. For this record DFT relaxed all but the 27 held atoms of the slab's 72 (Si₅₄H₉Br₉), in a periodic cell of 11.53 by 11.53 Å at 120° (1.15 nm²) that is 30 Å high. The cell's sides and the held atoms' places were set beforehand, with our DFT code, another plane-wave PAW code.", "dft": "Plane-wave PAW DFT in VASP 6.6.1, with a cutoff of 500 eV, a 2×2 mesh of k-points shifted from Γ by 0.5 and 0.5 of a step, Gaussian smearing of 0.01 eV and a dipole correction. Each gas is one molecule in a box, at the same cutoff. The PAW datasets are VASP's Br_GW, H_GW, O_GW_new and Si, whose projectors are applied in real space on slabs. Structures were converged on r²SCAN+rVV10's own forces, to 0.03 eV/Å unless a doubt says otherwise, by our optimiser, in which a learned potential only chooses the next point. Each energy is then a single point from a fresh start, with its total moment held at a whole number. Where a closed shell on a slab had orbitals that polarise easily, or a narrow gap, a start with opposed moments was tried too, and a triplet if that won, if the gap was narrow or, in r²SCAN+rVV10, if one atom had filled and empty levels close together. A molecule with a small gap was tried at other total moments. Other methods began from r²SCAN+rVV10's moments, and on a slab kept an open shell's total. The lowest state is given, and that search can miss a lower one. The values in HSE06-D3(BJ), rev-vdW-DF2 and RPBE are such single points on r²SCAN+rVV10's structures, and not those methods' own minima or saddles. RPBE has no dispersion term, so can put a state that dispersion binds, as it does a large adsorbed molecule, far too high. The values on a finer k-mesh are single points on the same structures. Short launches in RPBE start each run, seed its spins, and print the charges of r²SCAN+rVV10's orbitals, which they then hold still. Their energies and forces, of which VASP can warn, aren't used. HSE06's exact exchange is on VASP's coarser grid (PRECFOCK = Fast), which by an estimate puts about 1% of such cases off by 0.02 to 0.05 eV, or over 10% of a small value.", "search": "Paths were searched with the potential PET-MAD (PET-MAD-S 1.6, learned from r²SCAN without spin), with D3(BJ) added. From 1 choice of reacting atoms it relaxed 179 poses with the bonds half made, tried to climb from 31 of them to saddles, and drove the bonds from 16 other starts, and found 44 paths, repeats included. 9 of the lowest paths were then tried in DFT. The record gives one that runs downhill from the gas if there is one, and otherwise the lowest, preferring those without side reactions. Each saddle has a negative curvature in DFT, and was followed down on both sides. A lower path, or another reaction altogether, may exist. Any barrier between the gas and the path's start wasn't searched for in DFT. Beside those counts, a second search from 40 new starts, with another learned potential, offered DFT two further paths. The path that is given came from it. The lowest product was also sought by a second search, from new starts.", "clusters": "A value “on a cluster” is the slab's in HSE06-D3(BJ), plus the named method's less HSE06-D3(BJ)'s on H13BrO2Si4, which is cut from each structure around the reacting atoms, with H on its 9 cut bonds. A gas is its own cluster. Those runs are PySCF's, all-electron and scalar-relativistic (X2C), with density fitting and no counterpoise correction. The functionals are in x2c-TZVPPall with added diffuse functions, and the VV10 and rVV10 terms are evaluated on densities that were converged without them. CCSD(T) is on restricted Hartree–Fock orbitals in x2c-TZVPPall, with a frozen core, and without the empty natural orbitals that MP2 and HSE06 hardly fill. MP2 adds those orbitals and the step to x2c-QZVPPall with diffuse functions, without extrapolating. Whatever the cluster leaves out, such as most of a molecule's binding by dispersion, stays the hybrid's. As a test of the cut, the change from r²SCAN+rVV10 to HSE06-D3(BJ) in the barrier differs by 0.04 eV between cluster and slab, or 2% of that value. In six steps of deposition, ωB97M-V's values on a cluster lay a mean 0.07 eV (6%) from its values on the whole slab in our DFT code, mostly binding more, and 0.19 eV (25%) for one adsorption.", "zero_point_terms": "They are harmonic, from the vibrations of 11 atoms at and around the reacting bonds, with all the others held. DFT's are from central differences of 0.03 Å, which soften the turning of an X–H, so that a free H₂'s or HF's reads up to about 200i cm⁻¹. "}, "known_errors": ["Where 17 saddles from the same search were set against experiments, mostly for small molecules on silicon and metals, r²SCAN+rVV10's energy from the gas was off by 0.38 eV on average (70% of their mean size), and too low in 16. Against seven measured activation energies of eliminations from silanes, halodisilanes and germanes in the gas, r²SCAN+rVV10 with zero-point terms was off by 0.18 eV on average (8%), and missed our mark on the changes between like reactions (0.28 eV off, or about 100% of their mean size). On those molecules ωB97M-V (7%) and CCSD(T) (5%) met our marks. The highest step of one atom's removal didn't predict the measured activation energies of eight whole etches of Si and SiO₂, and missed our mark. Three of those, all by halogens or their atoms, had a stage for which no path to a stable product was found, and the other five were off by 0.8 eV on average (about 80%). These checks, and any counts of repeated searches, are from calculations in our DFT code, another code. The quickest 26 of 28 steps that were searched afresh in both codes had the same sort of outcome, though in one a search found only a part of the path. Their r²SCAN+rVV10 barriers and other energies differed by a mean 0.018 eV (under 2%), and by at most 0.05 eV but for two reaction energies (0.13 and 0.28 eV), whose searches probably found different products. The other 2 weren't compared.", "In a random 44 steps with a whole barrier, a harder search from another seed moved that by a mean 0.04 eV (3%), and lowered no highest saddle by over 0.05 eV, but in two it found only a barrier 0.3 or 0.5 eV (5 or 48%) higher. Of eight with a partial or stray path, it lowered one by 1.05 eV (75% of those barriers' mean). Of 11 with no barrier, it gave a saddle in one. ", "Energies are electronic ones, extrapolated to no smearing, with no zero-point, thermal or entropy terms and no spin–orbit coupling. They hold for this slab and coverage, and the slab's size wasn't varied for this case."], "reacting_bonds": {"mechanism_searched": "The reacting Si atom gains OH, and the Br atom from which it parts gains H. The proton goes by way of a second H₂O, which takes it and gives up one of its own.", "site_and_mechanism": "by a relay", "bonds_to_form": ["Si46–O73", "O76–H74", "Br64–H77"], "bonds_to_break": ["O73–H74", "O76–H77", "Si46–Br64"]}, "outcome": "Three saddles were found on the path.", "values": [{"quantity": "barrier", "definition": "The energy of saddle 3 less that of the path's start. It's the path's largest rise from a minimum to a later saddle.", "eV": {"r²SCAN+rVV10": 1.5, "CCSD(T) on a cluster": 1.81, "HSE06-D3(BJ)": 1.61, "rev-vdW-DF2": 1.44, "RPBE": 2.33, "ωB97M-V on a cluster": 1.67, "r²SCAN+rVV10 on a finer k-mesh": 1.5}, "agreement": "The slab's 3 methods with dispersion span 0.17 eV, or 11% of r²SCAN+rVV10's value.", "zero_point_term_to_add_eV": {"r²SCAN+rVV10": 0.03}}, {"quantity": "saddle's energy from the gas", "definition": "The energy of saddle 3 less that of the reactants apart. It's negative where the saddle lies below the gas's level.", "eV": {"r²SCAN+rVV10": 0.96, "CCSD(T) on a cluster": 1.36, "HSE06-D3(BJ)": 1.13, "rev-vdW-DF2": 0.95, "RPBE": 2.24, "ωB97M-V on a cluster": 1.21, "r²SCAN+rVV10 on a finer k-mesh": 0.96}, "agreement": "The slab's 3 methods with dispersion agree on the sign, and span 0.18 eV, or 19% of r²SCAN+rVV10's value. RPBE, without dispersion, has the same sign as r²SCAN+rVV10.", "zero_point_term_to_add_eV": {"r²SCAN+rVV10": 0.14}}, {"quantity": "reverse barrier", "definition": "The energy of saddle 3 less that of the path's end. It's the largest such rise on the way back from the path's end.", "eV": {"r²SCAN+rVV10": 1.72, "CCSD(T) on a cluster": 1.77, "HSE06-D3(BJ)": 1.64, "rev-vdW-DF2": 1.58, "RPBE": 2.44, "ωB97M-V on a cluster": 1.67, "r²SCAN+rVV10 on a finer k-mesh": 1.72}, "agreement": "The slab's 3 methods with dispersion span 0.14 eV, or 8% of r²SCAN+rVV10's value.", "zero_point_term_to_add_eV": {"r²SCAN+rVV10": 0.07}}, {"quantity": "adsorption energy", "definition": "The energy of the path's start less that of the reactants apart. It's negative where the gas binds, before it reacts. Only places near the reacting sites were searched.", "eV": {"r²SCAN+rVV10": -0.54, "CCSD(T) on a cluster": -0.44, "HSE06-D3(BJ)": -0.48, "rev-vdW-DF2": -0.49, "RPBE": -0.09, "ωB97M-V on a cluster": -0.46, "r²SCAN+rVV10 on a finer k-mesh": -0.54}, "agreement": "The slab's 3 methods with dispersion agree on the sign, and span 0.06 eV, or 11% of r²SCAN+rVV10's value. RPBE, without dispersion, has the same sign as r²SCAN+rVV10.", "zero_point_term_to_add_eV": {"r²SCAN+rVV10": 0.11}}, {"quantity": "reaction energy", "definition": "The energy of the products apart less that of the reactants apart. It's negative where the step releases energy. The surface after was relaxed from this path's end, and may not be in its lowest form.", "eV": {"r²SCAN+rVV10": 0.06, "CCSD(T) on a cluster": 0.18, "HSE06-D3(BJ)": 0.27, "rev-vdW-DF2": 0.13, "RPBE": -0.11, "ωB97M-V on a cluster": 0.18, "r²SCAN+rVV10 on a finer k-mesh": 0.06}, "agreement": "The slab's 3 methods with dispersion agree on the sign, and span 0.21 eV. RPBE, without dispersion, has the opposite sign to r²SCAN+rVV10.", "zero_point_term_to_add_eV": {"r²SCAN+rVV10": -0.07}}, {"quantity": "reaction energy before anything leaves", "definition": "The energy of the path's end less that of the reactants apart.", "eV": {"r²SCAN+rVV10": -0.76, "CCSD(T) on a cluster": -0.41, "HSE06-D3(BJ)": -0.51, "rev-vdW-DF2": -0.62, "RPBE": -0.2, "ωB97M-V on a cluster": -0.46, "r²SCAN+rVV10 on a finer k-mesh": -0.76}, "agreement": "The slab's 3 methods with dispersion agree on the sign, and span 0.25 eV, or 33% of r²SCAN+rVV10's value. RPBE, without dispersion, has the same sign as r²SCAN+rVV10.", "zero_point_term_to_add_eV": {"r²SCAN+rVV10": 0.06}}, {"quantity": "desorption energy of what leaves", "definition": "The energy of the products apart less that of the path's end. It includes the surface's relaxation afterwards, and no barrier to it was searched for.", "eV": {"r²SCAN+rVV10": 0.82, "CCSD(T) on a cluster": 0.59, "HSE06-D3(BJ)": 0.77, "rev-vdW-DF2": 0.75, "RPBE": 0.09, "ωB97M-V on a cluster": 0.64, "r²SCAN+rVV10 on a finer k-mesh": 0.82}, "agreement": "The slab's 3 methods with dispersion agree on the sign, and span 0.07 eV, or 9% of r²SCAN+rVV10's value. RPBE, without dispersion, has the same sign as r²SCAN+rVV10.", "zero_point_term_to_add_eV": {"r²SCAN+rVV10": -0.14}}], "rate_constants": {"about": "log₁₀ of rates in s⁻¹ over one saddle at one site, by harmonic transition-state theory. Each takes its method's energies, and r²SCAN+rVV10's quantum vibrations of the atoms that the zero-point terms cover, with those under 50 cm⁻¹ raised to that. The spread is that of the methods with dispersion. It isn't the whole error, since tunnelling, other paths, anharmonic motion and the other atoms' entropy are left out. None is given where a barrier is too low for the theory, or from a molecule that the method binds by under 3kT. They haven't been checked against measurements, and aren't rates of growth or etching.", "tables": [{"of": "From the path's start over saddle 3. The molecule can desorb instead, so this doesn't rank gases by how readily they react.", "rates": [{"celsius": 25, "log10_per_second": {"r²SCAN+rVV10": -16.7, "CCSD(T) on a cluster": -21.9, "HSE06-D3(BJ)": -18.6, "rev-vdW-DF2": -15.7, "RPBE": null, "ωB97M-V on a cluster": -19.5}, "spread_in_decades": 6.2}, {"celsius": 250, "log10_per_second": {"r²SCAN+rVV10": -6.4, "CCSD(T) on a cluster": -9.4, "HSE06-D3(BJ)": -7.5, "rev-vdW-DF2": -5.8, "RPBE": null, "ωB97M-V on a cluster": -8.0}, "spread_in_decades": 3.6}, {"celsius": 600, "log10_per_second": {"r²SCAN+rVV10": -1.1, "CCSD(T) on a cluster": -2.9, "HSE06-D3(BJ)": -1.7, "rev-vdW-DF2": -0.7, "RPBE": null, "ωB97M-V on a cluster": -2.1}, "spread_in_decades": 2.2}]}, {"of": "Backwards from the path's end over saddle 3. The molecule can desorb instead, so this doesn't rank gases by how readily they react.", "rates": [{"celsius": 25, "log10_per_second": {"r²SCAN+rVV10": -19.3, "CCSD(T) on a cluster": -20.2, "HSE06-D3(BJ)": -17.9, "rev-vdW-DF2": -16.9, "RPBE": null, "ωB97M-V on a cluster": -18.5}, "spread_in_decades": 3.3}, {"celsius": 250, "log10_per_second": {"r²SCAN+rVV10": -6.6, "CCSD(T) on a cluster": -7.1, "HSE06-D3(BJ)": -5.8, "rev-vdW-DF2": -5.2, "RPBE": null, "ωB97M-V on a cluster": -6.1}, "spread_in_decades": 1.9}, {"celsius": 600, "log10_per_second": {"r²SCAN+rVV10": 0.1, "CCSD(T) on a cluster": -0.2, "HSE06-D3(BJ)": 0.6, "rev-vdW-DF2": 0.9, "RPBE": null, "ωB97M-V on a cluster": 0.4}, "spread_in_decades": 1.1}]}]}, "notes": ["A separate search over sites and conformers found no product of this equation alone that lies more than 0.05 eV below this path's."], "states": {"about": "All of these are r²SCAN+rVV10's, unless a key names another method. An atom's number is its place in the cell, and a bonded neighbour is any atom within about 1.3 times the sum of the covalent radii, which at a saddle can be a mere contact. Energies count from the surface before the step, with any arriving gas far away. An imaginary wavenumber is from DFT's curvature along a direction that the optimiser's model gave, so its size is roughly a lower limit. Stiff vibrations are the harmonic ones above 1300 cm⁻¹, of the atoms around the reacting bonds alone. A slab's gap and edges are those of the whole thin slab at its k-points, surface states and underside included, so they aren't the material's own. Those points omit Γ, so they can overstate even the slab's gap, and serve only to compare states. Where a molecule has no bound empty level, its LUMO is a state of its box. The dipole is the whole cell's, and is positive where its positive end is on top. Bader's charges are left out where their basins were doubtful, and on a slab with covalent bonds between like atoms, where their signs can mislead. Hirshfeld's are on another scale, and are usually several times smaller. ", "in_order": [{"state": "the surface before the step", "is": "a minimum", "lengths_Å": {"Si46–Br64": 2.22}, "bonded_neighbours_Å": {"Si46": "Br64 2.22, Si45 2.35, Si37 2.35, Si43 2.35", "Br64": "Si46 2.22"}, "hirshfeld_charges_e": {"Si46": 0.07, "Br64": -0.06}, "gap_eV": {"r²SCAN+rVV10": 1.28, "HSE06-D3(BJ)": 1.71}, "band_edges_from_the_vacuum_eV": {"r²SCAN+rVV10": {"highest_filled": -5.68, "lowest_empty": -4.4}, "HSE06-D3(BJ)": {"highest_filled": -6.01, "lowest_empty": -4.29}}, "dipole_e_Å": -0.49}, {"state": "the first arriving gas", "is": "a molecule of H₂O", "lengths_Å": {"O73–H74": 0.96}, "stiff_vibrations_per_cm": [1629, 3778, 3882], "bonded_neighbours_Å": {"O73": "H74 0.96, H75 0.96", "H74": "O73 0.96"}, "hirshfeld_charges_e": {"O73": -0.31, "H74": 0.15}, "homo_lumo_gap_eV": {"r²SCAN+rVV10": 7.19, "HSE06-D3(BJ)": 7.95}}, {"state": "the second arriving gas", "is": "a molecule of H₂O", "lengths_Å": {"O76–H77": 0.96}, "stiff_vibrations_per_cm": [1629, 3778, 3882], "bonded_neighbours_Å": {"O76": "H77 0.96, H78 0.96", "H77": "O76 0.96"}, "hirshfeld_charges_e": {"O76": -0.31, "H77": 0.15}, "homo_lumo_gap_eV": {"r²SCAN+rVV10": 7.19, "HSE06-D3(BJ)": 7.95}}, {"state": "the path's start", "is": "a minimum", "energy_eV": -0.54, "lengths_Å": {"Si46–O73": 5.98, "O76–H74": 1.89, "Br64–H77": 3.31, "O73–H74": 0.97, "O76–H77": 0.96, "Si46–Br64": 2.23}, "stiff_vibrations_per_cm": [1621, 1655, 3586, 3719, 3836, 3839], "bonded_neighbours_Å": {"Si46": "Br64 2.23, Si37 2.35, Si45 2.35, Si43 2.35", "Br64": "Si46 2.23", "O73": "H75 0.96, H74 0.97", "H74": "O73 0.97", "O76": "H77 0.96, H78 0.97", "H77": "O76 0.96"}, "hirshfeld_charges_e": {"Si46": 0.08, "Br64": -0.05, "O73": -0.33, "H74": 0.09, "O76": -0.26, "H77": 0.16}, "gap_eV": {"r²SCAN+rVV10": 1.28, "HSE06-D3(BJ)": 1.72}, "dipole_e_Å": -0.43}, {"state": "saddle 1", "is": "a saddle", "energy_eV": 0.86, "lengths_Å": {"Si46–O73": 3.12, "O76–H74": 1.93, "Br64–H77": 2.96, "O73–H74": 0.98, "O76–H77": 0.96, "Si46–Br64": 2.22}, "angles_deg": {"H74–O73–Si46": 102, "Br64–Si46–O73": 60, "O73–H74–O76": 168, "H77–O76–H74": 103, "O76–H77–Br64": 109, "Si46–Br64–H77": 131}, "stiff_vibrations_per_cm": [1625, 1654, 3539, 3740, 3757, 3832], "bonded_neighbours_Å": {"Si46": "Br64 2.22, Si37 2.33, Si45 2.35, Si43 2.35", "Br64": "Si46 2.22", "O73": "H75 0.96, H74 0.98", "H74": "O73 0.98", "O76": "H77 0.96, H78 0.96", "H77": "O76 0.96"}, "hirshfeld_charges_e": {"Si46": 0.09, "Br64": -0.02, "O73": -0.3, "H74": 0.08, "O76": -0.27, "H77": 0.14}, "gap_eV": {"r²SCAN+rVV10": 1.26, "HSE06-D3(BJ)": 1.7}, "dipole_e_Å": -0.42}, {"state": "intermediate 1", "is": "a minimum", "energy_eV": 0.69, "lengths_Å": {"Si46–O73": 3.0, "O76–H74": 1.65, "Br64–H77": 2.75, "O73–H74": 1.02, "O76–H77": 0.97, "Si46–Br64": 2.24}, "other_bonds_since_the_reactants": "Si54–O73 formed"}, {"state": "saddle 2", "is": "a saddle", "energy_eV": 0.79, "lengths_Å": {"Si46–O73": 2.55, "O76–H74": 1.88, "Br64–H77": 2.77, "O73–H74": 0.98, "O76–H77": 0.96, "Si46–Br64": 2.24}, "angles_deg": {"H74–O73–Si46": 108, "Br64–Si46–O73": 72, "O73–H74–O76": 163, "H77–O76–H74": 102, "O76–H77–Br64": 110, "Si46–Br64–H77": 122}, "stiff_vibrations_per_cm": [1613, 1649, 3385, 3416, 3745, 3840], "bonded_neighbours_Å": {"Si46": "Br64 2.24, Si37 2.35, Si45 2.36, Si43 2.36", "Br64": "Si46 2.24", "O73": "H75 0.98, H74 0.98", "H74": "O73 0.98", "O76": "H77 0.96, H78 0.96", "H77": "O76 0.96"}, "hirshfeld_charges_e": {"Si46": 0.1, "Br64": -0.04, "O73": -0.24, "H74": 0.1, "O76": -0.26, "H77": 0.14}, "gap_eV": {"r²SCAN+rVV10": 1.28, "HSE06-D3(BJ)": 1.72}, "dipole_e_Å": -0.32}, {"state": "intermediate 2", "is": "a minimum", "energy_eV": 0.69, "lengths_Å": {"Si46–O73": 1.95, "O76–H74": 1.66, "Br64–H77": 2.55, "O73–H74": 1.01, "O76–H77": 0.97, "Si46–Br64": 2.31}}, {"state": "saddle 3", "is": "a saddle", "energy_eV": 0.96, "lengths_Å": {"Si46–O73": 1.73, "O76–H74": 1.05, "Br64–H77": 1.95, "O73–H74": 1.52, "O76–H77": 1.04, "Si46–Br64": 2.7}, "angles_deg": {"H74–O73–Si46": 128, "Br64–Si46–O73": 77, "O73–H74–O76": 160, "H77–O76–H74": 95, "O76–H77–Br64": 149, "Si46–Br64–H77": 94}, "stiff_vibrations_per_cm": [1345, 1564, 1674, 2232, 2649, 3412, 3427], "bonded_neighbours_Å": {"Si46": "O73 1.73, Si43 2.37, Si45 2.37, Si37 2.41, Br64 2.70", "Br64": "Si46 2.70", "O73": "H75 0.98, Si46 1.73", "H74": "O76 1.05", "O76": "H78 0.99, H77 1.04, H74 1.05", "H77": "O76 1.04"}, "hirshfeld_charges_e": {"Si46": 0.14, "Br64": -0.16, "O73": -0.26, "H74": 0.11, "O76": -0.13, "H77": 0.1}, "gap_eV": {"r²SCAN+rVV10": 1.26, "HSE06-D3(BJ)": 1.7}, "dipole_e_Å": -0.26}, {"state": "the path's end", "is": "a minimum", "energy_eV": -0.76, "lengths_Å": {"Si46–O73": 1.66, "O76–H74": 0.98, "Br64–H77": 1.54, "O73–H74": 1.92, "O76–H77": 1.44, "Si46–Br64": 5.09}, "stiff_vibrations_per_cm": [1410, 1627, 3539, 3608, 3786], "bonded_neighbours_Å": {"Si46": "O73 1.66, Si45 2.36, Si43 2.36, Si37 2.36", "Br64": "H77 1.54", "O73": "H75 0.97, Si46 1.66", "H74": "O76 0.98", "O76": "H78 0.97, H74 0.98", "H77": "Br64 1.54"}, "hirshfeld_charges_e": {"Si46": 0.16, "Br64": -0.22, "O73": -0.26, "H74": 0.12, "O76": -0.2, "H77": 0.05}, "gap_eV": {"r²SCAN+rVV10": 1.29, "HSE06-D3(BJ)": 1.73}, "dipole_e_Å": -0.78}, {"state": "the surface after the step", "is": "a minimum", "lengths_Å": {"Si46–O73": 1.64}, "stiff_vibrations_per_cm": [3756], "bonded_neighbours_Å": {"Si46": "O73 1.64, Si45 2.35, Si43 2.36, Si37 2.36", "O73": "H75 0.97, Si46 1.64"}, "hirshfeld_charges_e": {"Si46": 0.16, "O73": -0.29}, "gap_eV": {"r²SCAN+rVV10": 1.29, "HSE06-D3(BJ)": 1.73}, "band_edges_from_the_vacuum_eV": {"r²SCAN+rVV10": {"highest_filled": -5.65, "lowest_empty": -4.35}, "HSE06-D3(BJ)": {"highest_filled": -5.97, "lowest_empty": -4.24}}, "dipole_e_Å": -0.46}, {"state": "the first leaving gas", "is": "a molecule of HBr", "lengths_Å": {"Br64–H77": 1.42}, "stiff_vibrations_per_cm": [2651], "bonded_neighbours_Å": {"Br64": "H77 1.42", "H77": "Br64 1.42"}, "hirshfeld_charges_e": {"Br64": -0.08, "H77": 0.08}, "homo_lumo_gap_eV": {"r²SCAN+rVV10": 6.78, "HSE06-D3(BJ)": 7.31}}, {"state": "the second leaving gas", "is": "a molecule of H₂O", "lengths_Å": {"O76–H74": 0.96}, "stiff_vibrations_per_cm": [1636, 3783, 3887], "bonded_neighbours_Å": {"H74": "O76 0.96", "O76": "H78 0.96, H74 0.96"}, "hirshfeld_charges_e": {"H74": 0.15, "O76": -0.31}, "homo_lumo_gap_eV": {"r²SCAN+rVV10": 7.2, "HSE06-D3(BJ)": 7.96}}]}, "structures": {"about": "Positions in Å of the reacting groups and the atoms that hold them, with the vacuum along +z. The minima and saddles are r²SCAN+rVV10's. The slab is periodic in its plane, so two bonded atoms may be printed a cell apart.", "the path's start": "Si37 5.77 5.55 13.77; Si43 1.92 5.55 13.76; Si45 3.84 2.22 13.77; Si46 3.84 4.44 14.52; Br64 3.83 4.46 16.75; O73 0.98 2.83 19.52; H74 1.94 2.69 19.58; H75 0.62 2.48 20.34; O76 3.77 2.28 19.41; H77 4.45 2.93 19.62; H78 3.89 2.11 18.47", "saddle 1": "Si37 5.77 5.55 13.71; Si43 1.92 5.53 13.82; Si45 3.83 2.22 13.83; Si46 3.88 4.46 14.55; Br64 4.36 4.75 16.69; O73 1.97 3.35 16.75; H74 2.61 3.04 17.42; H75 1.13 3.00 17.06; O76 3.53 2.38 18.99; H77 4.36 2.86 18.97; H78 3.76 1.50 18.67", "saddle 2": "Si37 5.73 5.55 13.74; Si43 1.92 5.54 13.82; Si45 3.84 2.22 13.81; Si46 3.85 4.44 14.61; Br64 4.41 4.84 16.75; O73 2.24 3.15 16.11; H74 2.72 2.87 16.92; H75 1.46 3.61 16.50; O76 3.21 2.56 18.71; H77 4.11 2.92 18.73; H78 3.33 1.61 18.70", "saddle 3": "Si37 5.66 5.50 13.93; Si43 1.94 5.55 13.76; Si45 3.85 2.24 13.77; Si46 3.71 4.37 14.80; Br64 4.83 5.25 17.10; O73 2.72 3.67 16.03; H74 3.16 3.01 17.32; H75 2.07 4.29 16.42; O76 3.68 2.84 18.21; H77 4.29 3.68 18.12; H78 4.26 2.07 17.99", "the path's end": "Si37 5.75 5.55 13.76; Si43 1.93 5.54 13.75; Si45 3.84 2.24 13.79; Si46 3.84 4.46 14.60; Br64 3.73 5.96 19.46; O73 3.83 4.38 16.25; H74 3.92 3.20 17.76; H75 3.77 5.21 16.76; O76 4.00 3.08 18.73; H77 3.86 4.45 19.18; H78 4.92 2.82 18.88"}, "run_times": ["search for the step's paths with the learned potential PET-MAD and D3(BJ) (78 atoms): 3,322 s on 16 vCPUs (AMD EPYC).", "starts for a second search with the learned potential PET-MAD and D3(BJ) (78 atoms): 320 s on 8 vCPUs (AMD EPYC).", "searches for saddles and their ends with a learned potential, and not DFT (78 atoms): 231 s on one shared H100.", "single points on a second search's paths with the learned potential PET-MAD and D3(BJ) (78 atoms): 61 s on 4 vCPUs (Intel Xeon).", "search for the lowest product with the learned potential PET-MAD and D3(BJ), 2 runs (75 to 78 atoms): 95 to 99 s each on 16 vCPUs (AMD EPYC, Intel Xeon).", "first guesses at the step's saddles with the learned potential PET-MAD and D3(BJ) (75 atoms): 257 s on 16 vCPUs (AMD EPYC).", "relaxations with a learned potential, and not DFT (73 atoms): 20 s on one shared H100.", "checks of the proposed structures with the learned potential PET-MAD and D3(BJ) (75 atoms): 19 s on 8 vCPUs (Intel Xeon).", "single points of a molecule or a capped cluster in HSE06-D3(BJ), ωB97M-V, r²SCAN+rVV10, in a triple-zeta basis, in PySCF, 10 runs (2 to 20 atoms): 8 to 151 s each on 8 vCPUs (AMD EPYC).", "CCSD(T) of a molecule or a capped cluster in a triple-zeta basis, with MP2 in a quadruple-zeta one, in PySCF, 5 runs (2 to 15 atoms): 6 to 173 s each on 8 vCPUs (AMD EPYC).", "CCSD(T) of a molecule or a capped cluster in a triple-zeta basis, with MP2 in a quadruple-zeta one, in PySCF, 5 runs (20 atoms): 486 to 1,172 s each on 16 vCPUs (AMD EPYC)."]}